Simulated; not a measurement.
{"formula": "C13H8Br2INO", "space_group": "P-1", "property": "band gap", "method": {"name": "HSE06, without phonons or spin–orbit coupling, but for the values that name the coupling", "program": "dft", "known_error": ""}, "notes": ["HSE06's band edges were sought on its k-mesh, at points where the ground state's bands lie at or near their edges, and where its own levels pointed to a narrower gap. So a place that symmetry doesn't fix is usually taken from those bands, and is only rough.", "The change that spin–orbit coupling makes to the gap is from HSE06 made self-consistent with it.", "Coordinates of k are in the reciprocal axes of the conventional cell."], "values": {"band_gap_eV": 2.79, "gap_type": "indirect, but nearly direct", "valence_top_at": "near k = (0.32, −0.28, 0.61)", "conduction_bottom_at": "Γ", "least_direct_gap_eV": 2.81, "least_direct_gap_at": "zone-boundary point k = (0, 0, 0.5)", "band_gap_with_spin_orbit_eV": 2.77, "least_direct_gap_with_spin_orbit_eV": 2.79}, "structure": {"cell": {"a": 7.775, "b": 8.466, "c": 11.08, "alpha": 86.81, "beta": 74.64, "gamma": 66.83}, "sites": [["C", "2i", 0.0154, 0.1113, 0.162], ["C", "2i", 0.034, 0.6592, 0.6502], ["C", "2i", 0.0716, 0.165, 0.3573], ["C", "2i", 0.0875, 0.7129, 0.844], ["C", "2i", 0.0945, 0.0508, 0.2618], ["C", "2i", 0.1128, 0.5969, 0.7504], ["C", "2i", 0.2652, 0.9595, 0.4703], ["C", "2i", 0.3157, 0.0391, 0.6664], ["C", "2i", 0.348, 0.9124, 0.5752], ["C", "2i", 0.4081, 0.9872, 0.7631], ["C", "2i", 0.4651, 0.7401, 0.5851], ["C", "2i", 0.4539, 0.3057, 0.3152], ["C", "2i", 0.4795, 0.1839, 0.2255], ["H", "2i", 0.0352, 0.0205, 0.0894], ["H", "2i", 0.0522, 0.5705, 0.5764], ["H", "2i", 0.1737, 0.9134, 0.2636], ["H", "2i", 0.1904, 0.4599, 0.755], ["H", "2i", 0.1558, 0.2073, 0.5812], ["H", "2i", 0.3081, 0.8562, 0.3998], ["H", "2i", 0.4112, 0.2208, 0.1492], ["H", "2i", 0.4892, 0.6451, 0.514], ["O", "2i", 0.2042, 0.2029, 0.6591], ["N", "2i", 0.1491, 0.1158, 0.4605], ["I", "2i", 0.2034, 0.6254, 0.9976], ["Br", "2i", 0.3027, 0.5411, 0.2999], ["Br", "2i", 0.3798, 0.1595, 0.8769]], "relaxed_in": "r²SCAN+rVV10", "starting_structure": "a measured one from the Crystallography Open Database"}, "ground_state": {"method": "r²SCAN+rVV10", "program": "dft", "energy_above_hull_meV_per_atom": 302, "band_gap_eV": 2.15, "band_gap_with_spin_orbit_eV": 2.14, "magnetic_order": "none"}, "notes_on_the_results": {"notes": ["The remaining notes are on the crystal's structure and ground state.", "Its volume ends 7% smaller than in the measured structure from which it began. The calculation leaves out thermal and zero-point expansion."]}, "run_times": {"this_property": ["HSE06 single point with band energies, 2 runs (52 atoms): 38 s (8 k-points, bands at 2 k-points) and 45 s (18 k-points, bands at 8 k-points) on 32 vCPUs (Intel Xeon).", "HSE06+SOC single point with band energies (52 atoms, 8 k-points, bands at 2 k-points): 4.0 min on 32 vCPUs (Intel Xeon).", "Together these used 2.9 vCPU-hours."]}}